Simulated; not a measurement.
{"formula": "NiRuZnGa", "space_group": "Pmmm", "property": "orbital make-up of the electronic states", "method": {"name": "r²SCAN, with Löwdin's projections of the states", "program": "our DFT code", "known_error": "In our tests on 61 crystals, our DFT code and VASP agreed within 0.05 eV on a centre and 1 point on a share nine times in ten, but another choice of orbitals often changes a share by 10 to 60% of itself, and typically moves a centre by 0.1 eV, or by 0.3 for an early metal's d and 0.7 for a metal's p."}, "notes": ["Our DFT code projects the states on free atoms' orbitals, made orthogonal by Löwdin's method, and our own script averages over energy, so counts and shares are approximate.", "A shell's centre is the mean energy of the middle 80% of its filled states, over all its element's atoms, and its marks are the means around their 10% and 90% points. Its count includes its share of the bonds, so a formally empty shell has one too.", "In our tests against measurement (in arXiv:1505.05245 and arXiv:2007.11150), r²SCAN put the d states of Zn and Cd 1.6 to 3.2 eV too high.", "Energies are from the Fermi level, and states are counted down to −12 eV, or −17 for Zn 3d, Ga 4s and Ga 4p. A shell may have gaps between its marks, so its centre is a mean and needn't be a level. Weight in a distant band can pull a mark far out, and the centre too.", "Densities of states are of both spins, and are converged to about 5%, except beside narrow peaks and in dips. Those at the Fermi level are averaged over about 0.1 eV, so beside a steep edge they take in its tail.", "The rest of the states lies in shells that aren't named, such as most elements' outer s, or in no orbital, as between the atoms. Most metals' empty p shells aren't projected on, so their neighbours' counts and shares take in part of that weight."], "values": {"filled_shells": {"Ni 3d": {"electrons_per_atom": 9.0, "centre_eV": -1.48, "lower_mark_eV": -3.1, "upper_mark_eV": -0.6}, "Ru 4d": {"electrons_per_atom": 7.7, "centre_eV": -2.19, "lower_mark_eV": -5.2, "upper_mark_eV": -0.5}, "Zn 3d": {"electrons_per_atom": 9.9, "centre_eV": -7.13, "lower_mark_eV": -7.4, "upper_mark_eV": -6.3}, "Ga 4s": {"electrons_per_atom": 1.2, "centre_eV": -7.39, "lower_mark_eV": -9.6, "upper_mark_eV": -3.9}, "Ga 4p": {"electrons_per_atom": 2.4, "centre_eV": -4.08, "lower_mark_eV": -7.6, "upper_mark_eV": -1.5}}, "states_at_the_fermi_level_per_eV_per_atom": 0.37, "mean_states_per_eV_per_atom_in_ranges_from_the_fermi_level": {"−1.5 to 0 eV": 1.43, "−0.3 to 0 eV": 0.56, "0 to 0.3 eV": 0.29, "0 to 1.5 eV": 0.32}, "shares_at_the_fermi_level_percent": {"Ru 4d": 53, "Ni 3d": 25, "Ga 4p": 9, "Zn 3d": 2, "Ga 4s": 1, "the rest": 10}, "states_at_the_fermi_level_per_eV_per_atom_of_its_element": {"Ni 3d": 0.36, "Ru 4d": 0.78, "Zn 3d": 0.03, "Ga 4s": 0.017, "Ga 4p": 0.13}}, "structure": {"cell": {"a": 3.098, "b": 4.01, "c": 4.073}, "sites": [["Ni", "1a", 0, 0, 0], ["Ru", "1g", 0, 0.5, 0.5], ["Zn", "1f", 0.5, 0.5, 0], ["Ga", "1d", 0.5, 0, 0.5]], "relaxed_in": "r²SCAN", "starting_structure": "a calculated one from the Alexandria database"}, "ground_state": {"method": "r²SCAN", "program": "our DFT code", "energy_above_hull_meV_per_atom": 8, "magnetic_order": "none"}, "notes_on_the_results": {"notes": ["Within 1.5 eV of the Fermi level the density of states, per eV and atom and averaged over about 0.1 eV, is highest (2.20) at −1.00 eV. It stays above half of that from −1.88 to −0.38 eV, which reaches beyond those 1.5 eV. Within 1.5 eV of the Fermi level it is lowest (0.18) at +0.65 eV."]}, "run_times": {"this_property": ["Our DFT code, r²SCAN single point with density of states (4 atoms, 891 k-points, 5,376-point k-mesh for the density of states): 38 s on 4 vCPUs (AMD EPYC)."]}}